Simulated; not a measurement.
{"subject": "A step of wet etching: the Si–H bond of SiH(NH₂)₂–H, attacked in water by OH⁻, with 3 further water molecules", "context": "The cluster is a free molecule that stands for one site of hydrogen-rich nitride or polysilazane, with no lattice to hold it. The etchant is met in TMAH, KOH and ammonia baths. Clusters and etchants are crossed systematically, so this needn't be a workable etch, and one step's rate isn't a film's etch rate.", "cluster_smiles": "N[SiH:1](N)[H:2]", "etchant_smiles": "[OH-:3]", "numbered_atoms": "1 is the centre, 2 leaves it, and 3 or an atom like it attacks. Protons on N, O, S and halogens are free to move, so the names are of the starting forms.", "total_charge": -1, "method": {"search": "A learned potential (OrbMol-v2), with a correction for the solvent that we fitted to DFT, searched at random for the complexes, intermediates and saddles, with protons passing directly or by way of the other molecules. It kept only paths on which the named etchant breaks the named bond, though a water may bind the centre too, and which leave the cluster's other bonds whole. So an attack by another of the molecules, on another bond or on a capping group may be faster. Most of that search ran on a quicker network that we taught to copy the potential, which then refined the lowest. All structures are closed shells, so no path by way of radicals, or of the solid's own electrons and holes, was searched.", "structures_and_vibrations": "B3LYP-D4 in PySCF, in a C-PCM continuum of water with SMD's radii (but at least 2 Å for metals), then converged the lowest candidates, followed each saddle downhill to both its ends by relaxations in short steps, and gave the vibrations, by differences of its forces. Its basis is def2-SVP on H to F, and def2-TZVP on heavier atoms without the main groups' f functions, with diffuse functions on N, chalcogens and halogens. Every structure, vibration and energy here is from DFT or beyond. ", "energies": "Final energies are single points by PySCF, in the def2-TZVPD basis with density fitting, in SMD's continuum of water at 25 °C, with SMD18's radii for Br and I and at least 2 Å for each metal. Elements past Kr have def2's scalar-relativistic core potentials, and there is no other relativity, no spin–orbit coupling and no counterpoise correction. The second continuum is C-PCM, with 1.2 times the van der Waals radii (1.32 Å for H, and at least 2.4 Å for metals) and no surface tensions. The values in a vacuum are on the same structures. There most ions with two or more negative charges don't bind their last electrons, which only the basis holds in. CCSD(T) is a composite estimate of its basis limit in a vacuum, with ωB97M-V's solvation energy added: Hartree–Fock in quadruple zeta, MP2's correlation extrapolated from triple and quadruple zeta (both by PySCF), and Psi4's DLPNO-CCSD(T) less its local MP2 in triple zeta, with its normal cut-offs, but for a tight one on pairs and looser ones on triples. The bases are jun-cc-pV(n+d)Z for H, B to F and Al to Cl, cc-pwCVnZ for the d block, and aug-cc-pwCVnZ less its highest diffuse shell for the heavier p block, with core potentials from Cu on. The d block's outer cores and the heavier p block's d shells are correlated, and other cores are frozen. On 14 small reactions of ours, the local approximation was 0.014 eV (0.6% of their mean size) from canonical CCSD(T) on average, and at most 0.04 eV (3%), and bound every complex a little too weakly.", "charges_and_bond_orders": "Charges, Wiberg's bond orders (both in intrinsic atomic orbitals) and frontier levels are ωB97M-V's in SMD. Atoms are numbered by their lines in that point's own structure, and angles are in degrees.", "free_energies": "A free energy adds to each method's energy the zero-point and thermal terms of a rigid rotor and harmonic oscillator, with Grimme's free-rotor entropy for soft modes, at 1 mol/L. Each state is the lowest arrangement that was found for it, with no symmetry number or entropy of conformers, so values are for one bond. Changes of conformer and of hydrogen bonds, the moves of protons away from an intermediate's centre or within the reactants' and products' complexes, and a metal's uptake of water are all taken to be fast.", "barriers_and_rates": "The barrier is the largest rise in free energy along the path, from the separate reactants, their complex, or any intermediate that is reached before that rise's top. B3LYP-D4, with estimated thermal terms, judges which minima off the path are so reached. But where such a minimum seemed deep enough to raise the barrier, and its way in lay within about 30 kJ/mol of that top, ωB97M-V at 25 °C settles it for all methods. Every method's barrier is along the path that is lowest by ωB97M-V, which needn't be its own lowest. Rates are Eyring's, with no tunnelling or recrossing. The continuum is that of pure water at 25 °C at every temperature, which is a rough stand-in for a hot or concentrated bath, and its own entropy is counted in the energy. Bringing molecules together costs a gas's entropy here, so a barrier from the separate reactants probably grows too fast with temperature, by roughly 15 kJ/mol in 100 K, and these rates give no reliable activation energy."}, "known_errors": "These calculations missed their check against measurements, in every method. On 31 measured rates of molecules in water, ωB97M-V's barriers are 13 kJ/mol (17%) off on average, which is over a hundredfold in rate. It orders 49 of 53 clearly different pairs of molecules' rates rightly, but its differences are about as far off as the measured ones are large. Against 19 etch rates of Si, Ge and their compounds, each taken as one site's barrier, it's 27 kJ/mol (30%) off, and orders only 16 of 21 clear pairs rightly, so it doesn't predict selectivities. Its 22 activation energies are 30 kJ/mol (51%) too low on average. No molecule tested an oxidation, fluoride's attack on Si, or any bond of Si or Ge but Si–O, and nothing tested HfO₂, ZrO₂, a low-k film or any III–V compound but AlN. For Si–Si and Si–H bonds, ωB97M-V's barriers are 4 kJ/mol (5%) off on average against five etch rates of silicon, in baths with no oxidant. Water's own path also runs in such a bath, so a barrier above water's doesn't mean that this etchant slows the step. In our own tests, three new searches in place of the one, with an earlier and less thorough way of following them up, moved 102 barriers by 4 kJ/mol (6%) on average, 13 of them by over 10, and by at most 26. Converging and vibrating the structures again in a triple-zeta basis on every atom moved 21 smaller cases' barriers by 1.2 kJ/mol (1.4%) on average, and by at most 4. The forces leave out the grid's response. Adding it, on a finer grid, moved 34 structures' free energies by 0.3 kJ/mol on average (0.4% of a typical barrier), and by at most 3.", "separate_reactants": {"about": "The zero of every level is the cluster alone at 1 mol/L, and the etchant together with its waters at 1 mol/L, each in the continuum.", "cluster": {"centre": "Si2", "centre's_charge": 1.24, "centre's_neighbours": [{"atoms": "Si2–H6", "group": "H, which leaves", "length_ang": 1.483, "bond_order": 0.9, "charge": -0.2}, {"atoms": "Si2–N1", "group": "NH₂", "length_ang": 1.726, "bond_order": 0.84, "charge": -1.06, "hydrogen_bonds_accepted": 0, "angle_from_the_leaving_atom": 106}, {"atoms": "Si2–N3", "group": "NH₂", "length_ang": 1.726, "bond_order": 0.84, "charge": -1.06, "hydrogen_bonds_accepted": 0, "angle_from_the_leaving_atom": 106}, {"atoms": "Si2–H7", "group": "H", "length_ang": 1.483, "bond_order": 0.9, "charge": -0.2, "angle_from_the_leaving_atom": 113}], "highest_filled_eV": -9.402, "lowest_empty_eV": 1.186}, "etchant_with_its_waters": {"molecules": "OH⁻ + 3 H₂O", "highest_filled_eV": -9.85}}, "mechanism": "associative: the centre takes a new group, and the bond breaks afterwards", "lowest_path_found": [{"point": "the reactants' complex", "molecules": "SiH₆N₂ + OH⁻ + 3 H₂O", "free_energy_at_25_C_kJ_per_mol": {"ωB97M-V": 33.7, "PBE0-D3(BJ)": 30.4, "r²SCAN-D4": 29.0, "LC-ωPBE-D3(BJ)": 34.6, "CCSD(T)": 34.4, "ωB97M-V in C-PCM": 41.8}, "energy_without_thermal_terms_by_ωB97M-V_kJ_per_mol": -27.4, "centre": "Si2", "centre's_charge": 1.26, "centre's_neighbours": [{"atoms": "Si2–H4", "group": "H, which leaves", "length_ang": 1.482, "bond_order": 0.88, "charge": -0.2}, {"atoms": "Si2–N1", "group": "NH₂", "length_ang": 1.732, "bond_order": 0.81, "charge": -1.02, "hydrogen_bonds_accepted": 1, "angle_from_the_leaving_atom": 104}, {"atoms": "Si2–N3", "group": "NH₂", "length_ang": 1.728, "bond_order": 0.82, "charge": -1.03, "hydrogen_bonds_accepted": 1, "angle_from_the_leaving_atom": 113}, {"atoms": "Si2–H11", "group": "H", "length_ang": 1.488, "bond_order": 0.88, "charge": -0.2, "angle_from_the_leaving_atom": 108}], "imaginary_modes_counted_as_real_per_cm": ["43i"]}, {"point": "saddle 1", "what": "Between the two ends of its descents, Si2–O8 forms and H19 moves from O8 to O5.", "unstable_mode_per_cm": "176i", "that_mode_mostly_changes": ["O5–H19", "Si2–O8", "O8–H19"], "free_energy_at_25_C_kJ_per_mol": {"ωB97M-V": 58.1, "PBE0-D3(BJ)": 55.6, "r²SCAN-D4": 48.6, "LC-ωPBE-D3(BJ)": 62.2, "CCSD(T)": 62.7, "ωB97M-V in C-PCM": 60.8}, "energy_without_thermal_terms_by_ωB97M-V_kJ_per_mol": -16.5, "centre": "Si2", "centre's_charge": 1.23, "centre's_neighbours": [{"atoms": "Si2–H4", "group": "H, which leaves", "length_ang": 1.488, "bond_order": 0.85, "charge": -0.23}, {"atoms": "Si2–N1", "group": "NH₂", "length_ang": 1.748, "bond_order": 0.79, "charge": -1.01, "hydrogen_bonds_accepted": 1, "angle_from_the_leaving_atom": 117}, {"atoms": "Si2–N3", "group": "NH₂", "length_ang": 1.751, "bond_order": 0.78, "charge": -1.0, "hydrogen_bonds_accepted": 1, "angle_from_the_leaving_atom": 117}, {"atoms": "Si2–O8", "group": "OH₂", "length_ang": 2.255, "bond_order": 0.21, "charge": -0.81, "hydrogen_bonds_accepted": 0, "angle_from_the_leaving_atom": 80}, {"atoms": "Si2–H11", "group": "H", "length_ang": 1.516, "bond_order": 0.83, "charge": -0.26, "angle_from_the_leaving_atom": 101}], "other_changing_bonds": [{"atoms": "O5–H19", "length_ang": 1.377, "bond_order": 0.31}, {"atoms": "O8–H19", "length_ang": 1.097, "bond_order": 0.56}]}, {"point": "intermediate 1", "what": "an adduct", "molecules": "SiH₇N₂O⁻ + 3 H₂O", "free_energy_at_25_C_kJ_per_mol": {"ωB97M-V": 24.5, "PBE0-D3(BJ)": 23.3, "r²SCAN-D4": 18.0, "LC-ωPBE-D3(BJ)": 30.2, "CCSD(T)": 24.1, "ωB97M-V in C-PCM": 22.0}, "energy_without_thermal_terms_by_ωB97M-V_kJ_per_mol": -57.9, "centre": "Si2", "centre's_charge": 1.26, "centre's_neighbours": [{"atoms": "Si2–H4", "group": "H, which leaves", "length_ang": 1.571, "bond_order": 0.75, "charge": -0.34}, {"atoms": "Si2–N1", "group": "NH₂", "length_ang": 1.777, "bond_order": 0.73, "charge": -1.0, "hydrogen_bonds_accepted": 1, "angle_from_the_leaving_atom": 90}, {"atoms": "Si2–N3", "group": "NH₂", "length_ang": 1.788, "bond_order": 0.71, "charge": -0.99, "hydrogen_bonds_accepted": 1, "angle_from_the_leaving_atom": 89}, {"atoms": "Si2–O5", "group": "OH", "length_ang": 1.832, "bond_order": 0.46, "charge": -0.94, "hydrogen_bonds_accepted": 1, "angle_from_the_leaving_atom": 176}, {"atoms": "Si2–H11", "group": "H", "length_ang": 1.513, "bond_order": 0.81, "charge": -0.27, "angle_from_the_leaving_atom": 93}]}, {"point": "saddle 2", "what": "Between the two ends of its descents, Si2–H4 breaks.", "unstable_mode_per_cm": "341i", "that_mode_mostly_changes": ["Si2–H4"], "free_energy_at_25_C_kJ_per_mol": {"ωB97M-V": 50.8, "PBE0-D3(BJ)": 50.3, "r²SCAN-D4": 46.7, "LC-ωPBE-D3(BJ)": 59.2, "CCSD(T)": 60.4, "ωB97M-V in C-PCM": 49.4}, "energy_without_thermal_terms_by_ωB97M-V_kJ_per_mol": -16.1, "centre": "Si2", "centre's_charge": 1.47, "centre's_neighbours": [{"atoms": "Si2–H4", "group": "H, which leaves", "length_ang": 2.396, "bond_order": 0.18, "charge": -0.57}, {"atoms": "Si2–N1", "group": "NH₂", "length_ang": 1.743, "bond_order": 0.78, "charge": -1.02, "hydrogen_bonds_accepted": 1, "angle_from_the_leaving_atom": 80}, {"atoms": "Si2–N3", "group": "NH₂", "length_ang": 1.741, "bond_order": 0.78, "charge": -1.01, "hydrogen_bonds_accepted": 1, "angle_from_the_leaving_atom": 81}, {"atoms": "Si2–O7", "group": "OH", "length_ang": 1.676, "bond_order": 0.71, "charge": -0.93, "hydrogen_bonds_accepted": 0, "angle_from_the_leaving_atom": 75}, {"atoms": "Si2–H11", "group": "H", "length_ang": 1.492, "bond_order": 0.84, "charge": -0.23, "angle_from_the_leaving_atom": 176}]}, {"point": "intermediate 2", "what": "an intermediate with the bond broken and a new group on the centre", "molecules": "SiH₆N₂O + H⁻ + 3 H₂O", "free_energy_at_25_C_kJ_per_mol": {"ωB97M-V": 12.7, "PBE0-D3(BJ)": 7.0, "r²SCAN-D4": 1.7, "LC-ωPBE-D3(BJ)": 17.4, "CCSD(T)": 18.6, "ωB97M-V in C-PCM": 16.5}, "energy_without_thermal_terms_by_ωB97M-V_kJ_per_mol": -44.0, "centre": "Si2", "centre's_charge": 1.58, "centre's_neighbours": [{"atoms": "Si2–H4", "group": "H, which leaves", "length_ang": 3.564, "bond_order": 0, "charge": -0.51}, {"atoms": "Si2–N1", "group": "NH₂", "length_ang": 1.732, "bond_order": 0.77, "charge": -1.04, "hydrogen_bonds_accepted": 1, "angle_from_the_leaving_atom": 90}, {"atoms": "Si2–N3", "group": "NH₂", "length_ang": 1.732, "bond_order": 0.77, "charge": -1.04, "hydrogen_bonds_accepted": 1, "angle_from_the_leaving_atom": 90}, {"atoms": "Si2–O8", "group": "OH", "length_ang": 1.639, "bond_order": 0.8, "charge": -0.94, "hydrogen_bonds_accepted": 0, "angle_from_the_leaving_atom": 37}, {"atoms": "Si2–H11", "group": "H", "length_ang": 1.485, "bond_order": 0.84, "charge": -0.23, "angle_from_the_leaving_atom": 140}], "imaginary_modes_counted_as_real_per_cm": ["4i"]}, {"point": "saddle 3", "what": "Between the two ends of its descents, H17 moves from O7 to H4.", "unstable_mode_per_cm": "1267i", "that_mode_mostly_changes": ["H4–H17", "O7–H17"], "free_energy_at_25_C_kJ_per_mol": {"ωB97M-V": 21.3, "PBE0-D3(BJ)": 16.1, "r²SCAN-D4": 3.8, "LC-ωPBE-D3(BJ)": 28.8, "CCSD(T)": 28.2, "ωB97M-V in C-PCM": 21.3}, "energy_without_thermal_terms_by_ωB97M-V_kJ_per_mol": -34.9, "centre": "Si2", "centre's_charge": 1.54, "centre's_neighbours": [{"atoms": "Si2–H4", "group": "H₂, which leaves", "length_ang": 3.425, "bond_order": 0, "charge": -0.43}, {"atoms": "Si2–N1", "group": "NH₂", "length_ang": 1.725, "bond_order": 0.81, "charge": -1.06, "hydrogen_bonds_accepted": 0, "angle_from_the_leaving_atom": 93}, {"atoms": "Si2–N3", "group": "NH₂", "length_ang": 1.748, "bond_order": 0.72, "charge": -1.03, "hydrogen_bonds_accepted": 1, "angle_from_the_leaving_atom": 97}, {"atoms": "Si2–O7", "group": "OH", "length_ang": 1.621, "bond_order": 0.87, "charge": -1.03, "hydrogen_bonds_accepted": 0, "angle_from_the_leaving_atom": 33}, {"atoms": "Si2–H11", "group": "H", "length_ang": 1.492, "bond_order": 0.84, "charge": -0.24, "angle_from_the_leaving_atom": 139}], "other_changing_bonds": [{"atoms": "H4–H17", "length_ang": 1.058, "bond_order": 0.45}, {"atoms": "O7–H17", "length_ang": 1.194, "bond_order": 0.44}]}, {"point": "the products' complex", "molecules": "SiH₅N₂O⁻ + H₂ + 3 H₂O", "free_energy_at_25_C_kJ_per_mol": {"ωB97M-V": -72.7, "PBE0-D3(BJ)": -68.4, "r²SCAN-D4": -83.0, "LC-ωPBE-D3(BJ)": -65.4, "CCSD(T)": -74.3, "ωB97M-V in C-PCM": -70.7}, "energy_without_thermal_terms_by_ωB97M-V_kJ_per_mol": -120.9, "centre": "Si2", "centre's_charge": 1.55, "centre's_neighbours": [{"atoms": "Si2–H4", "group": "H₂, which leaves", "length_ang": 4.228, "bond_order": 0, "charge": 0.0}, {"atoms": "Si2–N1", "group": "NH₂", "length_ang": 1.757, "bond_order": 0.7, "charge": -1.03, "hydrogen_bonds_accepted": 1}, {"atoms": "Si2–N3", "group": "NH₂", "length_ang": 1.759, "bond_order": 0.7, "charge": -1.03, "hydrogen_bonds_accepted": 1}, {"atoms": "Si2–O5", "group": "O", "length_ang": 1.589, "bond_order": 1.03, "charge": -1.14, "hydrogen_bonds_accepted": 1}, {"atoms": "Si2–H11", "group": "H", "length_ang": 1.503, "bond_order": 0.8, "charge": -0.27}]}], "barrier": {"at_25_C_kJ_per_mol": {"ωB97M-V": 58.1, "PBE0-D3(BJ)": 55.6, "r²SCAN-D4": 48.6, "LC-ωPBE-D3(BJ)": 62.2, "CCSD(T)": 62.7, "ωB97M-V in C-PCM": 60.8}, "range_over_the_methods_kJ_per_mol": 14.1, "that_range_as_percent_of_ωB97M-V's_barrier": 24, "by_ωB97M-V_it_runs": "from the separate reactants to saddle 1", "its_parts_by_ωB97M-V_kJ_per_mol": {"energy_in_a_vacuum": -43.0, "the_continuum": 26.4, "zero_point_energy": 16.2, "thermal_enthalpy": -8.0, "minus_T_times_entropy": 66.4}, "the_same_rise_by_the_structures'_B3LYP-D4_kJ_per_mol": 63.1}, "rates": [{"celsius": 25, "barrier_by_ωB97M-V_kJ_per_mol": 58.1, "log10_of_the_rate_per_second_with_1_mol_per_L_of_etchant": {"ωB97M-V": 2.6, "PBE0-D3(BJ)": 3.1, "r²SCAN-D4": 4.3, "LC-ωPBE-D3(BJ)": 1.9, "CCSD(T)": 1.8, "ωB97M-V in C-PCM": 2.1}, "log10_of_the_dilute_rate_constant_from_the_separate_reactants_by_ωB97M-V_L_per_mol_s": 2.6}, {"celsius": 80, "barrier_by_ωB97M-V_kJ_per_mol": 69.9, "log10_of_the_rate_per_second_with_1_mol_per_L_of_etchant": {"ωB97M-V": 2.5, "PBE0-D3(BJ)": 2.9, "r²SCAN-D4": 3.9, "LC-ωPBE-D3(BJ)": 1.9, "CCSD(T)": 1.9, "ωB97M-V in C-PCM": 2.1}}], "another_path": {"mechanism": "associative: the centre takes a new group, and the bond breaks afterwards", "points": ["the reactants' complex", "saddle 1", "intermediate 1", {"point": "saddle 4", "what": "Between the two ends of its descents, Si2–H4 breaks and H14 moves from O5 to H4.", "unstable_mode_per_cm": "905i", "that_mode_mostly_changes": ["O5–H14", "H4–H14"], "free_energy_at_25_C_kJ_per_mol": {"ωB97M-V": 65.1, "PBE0-D3(BJ)": 58.8, "r²SCAN-D4": 46.9, "LC-ωPBE-D3(BJ)": 70.4, "CCSD(T)": 73.0, "ωB97M-V in C-PCM": 67.2}, "energy_without_thermal_terms_by_ωB97M-V_kJ_per_mol": 3.1, "centre": "Si2", "centre's_charge": 1.49, "centre's_neighbours": [{"atoms": "Si2–H4", "group": "H₂, which leaves", "length_ang": 2.123, "bond_order": 0.21, "charge": -0.34}, {"atoms": "Si2–N1", "group": "NH₂", "length_ang": 1.745, "bond_order": 0.76, "charge": -1.02, "hydrogen_bonds_accepted": 1, "angle_from_the_leaving_atom": 80}, {"atoms": "Si2–N3", "group": "NH₂", "length_ang": 1.745, "bond_order": 0.76, "charge": -1.02, "hydrogen_bonds_accepted": 1, "angle_from_the_leaving_atom": 82}, {"atoms": "Si2–O8", "group": "OH", "length_ang": 1.701, "bond_order": 0.66, "charge": -0.94, "hydrogen_bonds_accepted": 0, "angle_from_the_leaving_atom": 177}, {"atoms": "Si2–H11", "group": "H", "length_ang": 1.481, "bond_order": 0.83, "charge": -0.23, "angle_from_the_leaving_atom": 79}], "other_changing_bonds": [{"atoms": "H4–H14", "length_ang": 0.998, "bond_order": 0.5}, {"atoms": "O5–H14", "length_ang": 1.27, "bond_order": 0.39}]}, "the products' complex"], "barrier_at_25_C_kJ_per_mol": {"ωB97M-V": 65.1, "PBE0-D3(BJ)": 58.8, "r²SCAN-D4": 48.6, "LC-ωPBE-D3(BJ)": 70.4, "CCSD(T)": 73.0, "ωB97M-V in C-PCM": 67.2}}, "other_minima": [{"point": "intermediate 3", "what": "an adduct", "molecules": "SiH₈N₂O + OH⁻ + 2 H₂O", "free_energy_at_25_C_kJ_per_mol": {"ωB97M-V": 11.2, "PBE0-D3(BJ)": 10.4, "r²SCAN-D4": 2.9, "LC-ωPBE-D3(BJ)": 15.1, "CCSD(T)": 13.5, "ωB97M-V in C-PCM": 15.0}, "energy_without_thermal_terms_by_ωB97M-V_kJ_per_mol": -63.4, "centre": "Si2", "centre's_charge": 1.28, "centre's_neighbours": [{"atoms": "Si2–H4", "group": "H, which leaves", "length_ang": 1.535, "bond_order": 0.77, "charge": -0.29}, {"atoms": "Si2–N1", "group": "NH₃", "length_ang": 2.185, "bond_order": 0.28, "charge": -0.78, "hydrogen_bonds_accepted": 0, "angle_from_the_leaving_atom": 177}, {"atoms": "Si2–N3", "group": "NH₂", "length_ang": 1.748, "bond_order": 0.78, "charge": -1.02, "hydrogen_bonds_accepted": 1, "angle_from_the_leaving_atom": 94}, {"atoms": "Si2–O8", "group": "OH", "length_ang": 1.666, "bond_order": 0.74, "charge": -0.99, "hydrogen_bonds_accepted": 0, "angle_from_the_leaving_atom": 99}, {"atoms": "Si2–H11", "group": "H", "length_ang": 1.493, "bond_order": 0.84, "charge": -0.23, "angle_from_the_leaving_atom": 97}]}], "net_reaction": {"about": "That bond's reaction with the neutral reagent, between separate molecules in the continuum with no explicit water, each at 1 mol/L but for water, which is pure. Against eight measured equilibria, ωB97M-V's net reactions are 28 kJ/mol (109%) too favourable for the four in which HF replaces a borate's OH, and 6 (47%) off on average for the rest.", "smiles": "N[SiH2]N + O >> N[SiH](N)O + [H][H]", "free_energy_at_25_C_kJ_per_mol": {"ωB97M-V": -88.8, "PBE0-D3(BJ)": -81.4, "r²SCAN-D4": -94.9, "LC-ωPBE-D3(BJ)": -84.9, "CCSD(T)": -87.8, "ωB97M-V in C-PCM": -95.6}, "energy_without_thermal_terms_by_ωB97M-V_kJ_per_mol": -77.5}, "other_saddles_or_held_points": {"about": "These are the structures' own B3LYP-D4 energies, with no thermal terms, above the reactants' complex. None is on the paths above.", "list": [{"between": ["the products' complex", "an intermediate with the bond broken and a new group on the centre"], "is_a_saddle": true, "energy_kJ_per_mol": -15.1, "changing_bonds_ang": ["H–H 1.08", "O–H 1.19"]}, {"between": ["an adduct", "an adduct"], "is_a_saddle": true, "energy_kJ_per_mol": 0.4, "changing_bonds_ang": ["N–H 1.39", "O–H 1.15"]}, {"between": ["intermediate 3", "intermediate 1"], "is_a_saddle": true, "energy_kJ_per_mol": 3.1, "changing_bonds_ang": ["N–H 1.38", "O–H 1.16"]}, {"between": ["an adduct", "an adduct"], "is_a_saddle": true, "energy_kJ_per_mol": 10.4, "changing_bonds_ang": ["O–H 1.29", "O–H 1.15"]}, {"between": ["intermediate 3", "an adduct"], "is_a_saddle": true, "energy_kJ_per_mol": 19.2, "changing_bonds_ang": ["N–H 1.28", "O–H 1.23", "O–H 1.72"]}, {"between": ["intermediate 3", "an adduct"], "is_a_saddle": true, "energy_kJ_per_mol": 32.7, "changing_bonds_ang": ["Si–O 2.35"]}, {"between": ["an adduct", "an adduct"], "is_a_saddle": true, "energy_kJ_per_mol": 37.3, "changing_bonds_ang": ["Si–O 2.41", "O–H 1.48", "O–H 1.05"]}, {"between": ["an intermediate with the bond broken and a new group on the centre", "an adduct"], "is_a_saddle": true, "energy_kJ_per_mol": 49.2, "changing_bonds_ang": ["Si–H 2.26"]}]}, "starts_in_the_search": 7875, "series": ["Si–H, with H or NH₂ on the centre, in which what changes is the number of NH₂ groups on the centre", "SiH(NH₂)₂–H with each etchant"], "structures_ang": {"the separate cluster": ["N -1.039 0.898 0.660", "Si 0.173 -0.319 0.486", "N 0.903 -0.648 -1.043", "H -0.781 1.881 0.574", "H -1.966 0.746 0.262", "H -0.469 -1.587 0.908", "H 1.283 0.085 1.382", "H 1.544 0.032 -1.451", "H 0.352 -1.090 -1.779"], "the reactants' complex": ["N 1.264 -0.704 1.570", "Si 1.877 -0.068 0.080", "N 1.365 -1.063 -1.236", "H 1.318 1.303 0.011", "O -0.553 0.687 -2.678", "O -1.513 -1.412 0.848", "O -2.127 0.755 -0.561", "O -1.360 2.212 1.457", "H 1.648 -1.584 1.918", "H 1.158 -0.050 2.347", "H 3.358 0.025 -0.038", "H 0.565 -1.681 -1.104", "H -1.781 -0.608 0.301", "H 0.178 0.128 -2.339", "H -0.600 -1.205 1.145", "H 2.076 -1.526 -1.801", "H -1.679 1.651 0.667", "H -3.076 0.833 -0.735", "H -0.925 1.579 2.046", "H -1.193 0.729 -1.897"], "saddle 1": ["N 0.559 -1.157 -1.328", "Si 0.970 0.542 -1.290", "N -0.057 1.667 -0.425", "H 2.414 0.884 -1.388", "O -0.005 -0.697 2.479", "O -1.458 -1.854 0.601", "O -2.667 0.605 0.015", "O 1.664 -0.047 0.774", "H 1.186 -1.794 -0.840", "H 0.349 -1.528 -2.254", "H 0.486 0.907 -2.680", "H 0.216 1.952 0.514", "H -0.324 2.489 -0.967", "H -0.952 -1.448 1.378", "H -2.421 -0.318 0.254", "H -0.851 -1.661 -0.156", "H -0.478 0.093 2.776", "H -1.777 1.011 -0.155", "H 0.923 -0.296 1.543", "H 2.221 0.650 1.149"], "intermediate 1": ["N 1.335 -1.196 0.200", "Si -0.032 -1.246 -0.935", "N -1.511 -0.266 -0.714", "H -0.691 -2.387 -0.081", "O 0.781 0.133 -1.827", "O 1.007 0.875 2.066", "O -1.743 1.059 1.695", "O 1.281 2.359 -0.373", "H 2.233 -0.879 -0.165", "H 1.472 -2.039 0.755", "H 0.041 -2.112 -2.174", "H -1.681 0.486 -1.384", "H -2.365 -0.816 -0.616", "H 0.319 0.348 -2.649", "H 1.125 0.100 1.444", "H 0.029 0.987 2.088", "H -2.275 0.475 2.257", "H -1.645 0.560 0.822", "H 1.237 1.993 0.535", "H 1.084 1.566 -0.942"], "saddle 2": ["N 0.826 1.332 0.724", "Si -0.799 1.437 0.103", "N -1.255 0.217 -1.053", "H -1.034 -0.423 1.594", "O 0.292 -2.394 1.113", "O 2.304 -0.930 -0.152", "O -1.972 1.905 1.204", "O 0.949 -0.695 -2.610", "H 1.357 2.202 0.638", "H 1.870 -0.068 0.080", "H -0.733 2.644 -0.773", "H -1.612 -0.660 -0.676", "H -1.899 0.557 -1.771", "H 1.573 -0.863 -1.870", "H -0.245 -2.916 0.497", "H 1.686 -1.578 0.261", "H -2.093 1.164 1.828", "H -0.286 -1.563 1.313", "H 0.915 0.982 1.677", "H 0.155 -0.350 -2.125"], "intermediate 2": ["N 0.196 1.752 -1.139", "Si 1.498 0.736 -0.618", "N 1.513 -0.577 -1.747", "H -0.776 -1.087 1.433", "O -1.584 -0.055 3.571", "O -0.253 -2.593 -0.620", "O -2.193 0.427 -0.152", "O 1.242 0.227 0.919", "H 0.081 2.635 -0.639", "H 0.122 1.937 -2.141", "H 2.813 1.421 -0.535", "H 1.163 -0.389 -2.688", "H -0.511 -2.096 0.200", "H -1.258 -0.459 2.712", "H 0.342 -1.950 -1.074", "H 2.379 -1.112 -1.823", "H -1.437 0.907 -0.565", "H -1.736 -0.185 0.481", "H 0.405 -0.314 1.132", "H -2.006 0.774 3.295"], "saddle 3": ["N 1.541 1.706 0.382", "Si -0.131 1.933 0.026", "N -0.323 1.252 -1.573", "H -1.080 -0.846 1.789", "O 1.281 -1.594 1.166", "O -1.952 -2.145 -0.342", "O -1.234 1.259 1.005", "O 0.523 -1.443 -1.549", "H 1.944 2.243 1.148", "H -1.151 -1.994 -0.892", "H -0.332 3.410 0.060", "H -1.285 1.175 -1.908", "H 0.241 1.676 -2.311", "H 0.911 -1.541 -0.651", "H 1.364 -2.510 1.473", "H -1.722 -1.675 0.493", "H -1.132 0.137 1.402", "H 0.375 -1.312 1.465", "H 1.908 0.754 0.404", "H 0.254 -0.485 -1.586"], "the products' complex": ["N 0.980 1.109 -1.714", "Si 1.107 -0.481 -0.977", "N -0.548 -1.070 -1.068", "H -0.357 -3.326 1.788", "O 1.680 -0.427 0.504", "O 0.336 0.309 2.572", "O -1.954 0.252 0.986", "O -1.035 2.588 -0.371", "H 1.837 1.664 -1.665", "H -0.308 2.104 -0.849", "H 1.973 -1.360 -1.835", "H -1.036 -0.869 -1.944", "H -0.661 -2.068 -0.878", "H 0.065 -2.728 1.579", "H 0.590 1.224 2.761", "H 0.883 0.042 1.746", "H -1.518 -0.251 0.243", "H -1.237 0.296 1.662", "H -1.466 1.874 0.147", "H 0.668 1.120 -2.688"], "saddle 4": ["N 0.396 0.753 1.426", "Si 1.550 0.230 0.226", "N 0.980 -0.875 -0.998", "H 0.443 1.622 -0.933", "O -1.716 1.265 -1.527", "O -1.200 -2.471 -0.095", "O -2.280 -0.028 0.765", "O 2.515 -0.831 1.140", "H 0.703 0.610 2.389", "H 0.034 1.701 1.329", "H 2.604 1.197 -0.157", "H 1.668 -1.579 -1.271", "H -0.396 -1.984 -0.411", "H -0.509 1.478 -1.197", "H -1.752 -1.730 0.240", "H 0.556 -0.479 -1.835", "H -1.383 0.135 1.148", "H -2.203 0.461 -0.104", "H 2.077 -1.628 1.475", "H -2.088 2.156 -1.610"], "intermediate 3": ["N -2.347 0.662 -1.151", "Si -0.233 0.971 -0.692", "N 0.036 -0.417 -1.720", "H 1.264 1.200 -0.442", "O 2.999 0.582 1.632", "O 0.390 -2.504 0.344", "O 0.864 -0.757 2.300", "O -0.723 0.744 0.885", "H -2.579 0.828 -2.135", "H -2.687 -0.273 -0.912", "H -0.536 2.324 -1.246", "H -0.662 -0.746 -2.385", "H 0.971 -0.520 -2.111", "H -2.900 1.324 -0.601", "H 0.231 -1.864 -0.387", "H 0.561 -1.914 1.138", "H 2.205 0.051 1.975", "H 0.587 -0.872 3.220", "H -0.085 0.212 1.476", "H 2.646 0.972 0.813"]}, "run_times": ["search by a learned potential (OrbMol-v2) plus a model of solvation, 2 runs (11 to 20 atoms): 298 to 1,014 s each on 16 vCPUs (AMD EPYC).", "convergence of saddles, with the descents to their ends, by B3LYP-D4 in C-PCM water, in PySCF, 12 runs (20 atoms): 110 to 452 s each on 4 vCPUs (AMD EPYC, Intel Xeon).", "relaxation of the lowest candidates by B3LYP-D4 in C-PCM water, in PySCF, 14 runs (2 to 20 atoms): 12 to 343 s each on 4 vCPUs (AMD EPYC, Intel Xeon).", "vibrations by B3LYP-D4 in C-PCM water, in PySCF, 9 runs (20 atoms): 240 to 303 s each on 16 vCPUs (AMD EPYC, Intel Xeon).", "def2-TZVPD single points in PySCF, in four functionals in SMD water, and in ωB97M-V also in C-PCM and a vacuum, 16 runs (2 to 20 atoms): 5 to 535 s each on 4 vCPUs (AMD EPYC, Intel Xeon).", "search by a learned potential (OrbMol-v2) plus a model of solvation, 4 runs (2 to 10 atoms): 10 to 241 s each on 4 vCPUs (AMD EPYC).", "vibrations by B3LYP-D4 in C-PCM water, in PySCF, 5 runs (2 to 11 atoms): 4 to 151 s each on 4 vCPUs (AMD EPYC, Intel Xeon)."]}